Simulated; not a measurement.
{"formula": "Ac2CuGaO6", "space_group": "P4/mmm", "property": "relaxed structure and formation energy", "method": {"name": "r²SCAN", "program": "dft", "known_error": "On oxides and halides in our tests, it missed measured formation enthalpies by 0.07 eV per atom and volumes by 1% on average."}, "notes": ["A learned potential took the relaxation's first steps, and DFT finished it. No distortion of lower symmetry was looked for, except any that an order of spins or orbitals brings, so the crystal may be unstable against one.", "The values with spin–orbit coupling rest on a further run, with no atom moved and the spins started along c. All the others leave it out.", "The hull is built from a list of measured and predicted phases of these elements, in the same method. Most of those were relaxed by a learned potential and then loosely by DFT, which in a few left the potential's cell as it was.", "In our tests the cohesive energies of 22 transition metals missed by 0.4 eV per atom on average, and a compound carries its elements' errors in proportion.", "A label such as O1 counts that element's sites, in the structure's order.", "The formation energy is relative to fcc Cu, α-Ga, fcc Ac and O₂ molecules.", "Our list of phases has no other structure of this formula, so none was compared.", "Actinium has no stable isotope, so this crystal is radioactive.", "Its gap is called direct or indirect in the zone of the magnetic cell, which is twice as large as the crystal's primitive cell and folds its bands.", "r²SCAN can choose the wrong magnetic order, or give one to a crystal that really has none."], "caution": "Some of these results are doubtful; see the notes after them.", "values": {"formation_energy_eV_per_atom": -2.612, "energy_above_hull_meV_per_atom": 8, "cohesive_energy_eV_per_atom": 5.69, "band_gap_eV": 0.78, "gap_is_direct": false, "least_direct_gap_eV": 0.93, "density_g_per_cm3": 9.34, "volume_Å3_per_atom": 12.14, "magnetic_order": "antiferromagnetic", "kind_of_order_is_decided_in_this_method": true, "net_moment_μB_per_formula_unit": 0.0, "formation_energy_with_spin_orbit_eV_per_atom": -2.606, "band_gap_with_spin_orbit_eV": 0.79, "dimensions_of_bonding": 3, "is_polar": false, "nearest_neighbours_Å": {"Cu–O": 1.95, "Ga–O": 1.97, "Ac–O": 2.75}, "neighbours": {"Cu": "6 O (2 at 1.95 and 4 at 1.97 Å) [CuO₆ octahedron]", "Ga": "6 O at 1.97 Å [GaO₆ octahedron]", "Ac": "12 O (4 at 2.75, 4 at 2.78 and 4 at 2.80 Å) [AcO₁₂ cuboctahedron]", "O1": "2 Ga at 1.97 Å (180° apart) and 4 Ac at 2.80 Å", "O2": "2 Cu at 1.97 Å (180° apart) and 4 Ac at 2.75 Å", "O3": "1 Cu at 1.95 Å, 1 Ga at 1.97 Å (Cu–O–Ga 180°) and 4 Ac at 2.78 Å"}, "shortest_distances_of_other_pairs_Å": {"Cu–Ac": 3.38, "Ga–Ac": 3.42, "Ac–Ac": 3.86, "Cu–Ga": 3.93, "Cu–Cu": 3.93, "Ga–Ga": 3.93}, "lowest_mixture_of_other_formulas": [{"formula": "AcCuO3", "space_group": "Pm-3m", "share_of_atoms": 0.5, "formation_energy_eV_per_atom": -2.277, "structure_is_from": "the Materials Project"}, {"formula": "AcGaO3", "space_group": "Pm-3m", "share_of_atoms": 0.5, "formation_energy_eV_per_atom": -2.963, "structure_is_from": "the Materials Project"}], "energy_above_that_mixture_meV_per_atom": 8}, "structure": {"cell": {"a": 3.933, "c": 7.851}, "sites": [["Cu", "1a", 0, 0, 0], ["Ga", "1b", 0, 0, 0.5], ["Ac", "2h", 0.5, 0.5, 0.2458], ["O", "2e", 0, 0.5, 0.5], ["O", "2f", 0, 0.5, 0], ["O", "2g", 0, 0, 0.2485]], "relaxed_in": "r²SCAN", "before_relaxation": {"source": "a calculated one from the Alexandria database", "space_group": "P4/mmm", "cell": {"a": 3.973, "c": 7.88}, "sites": [["Cu", "1a", 0, 0, 0], ["Ga", "1b", 0, 0, 0.5], ["Ac", "2h", 0.5, 0.5, 0.2443], ["O", "2e", 0, 0.5, 0.5], ["O", "2f", 0, 0.5, 0], ["O", "2g", 0, 0, 0.2476]]}}, "notes_on_the_results": {"notes": ["Through its 6 O, Cu shares faces with 8 Ac, and corners with 4 Cu (Cu–O–Cu 180°) and 2 Ga. Through its 6 O, Ga shares faces with 8 Ac, and corners with 2 Cu and 4 Ga (Ga–O–Ga 180°). Through its 12 O, Ac shares faces with 4 Cu, 4 Ga and 6 Ac, and corners with 12 Ac.", "Without a U, the gap in r²SCAN of a compound with moments on an open d shell can be several times too narrow."]}, "run_times": {"relaxation_and_ground_state": ["The learned potential PET-MAD, first guess at the structure, which DFT may not use (10 atoms): 11 s on 4 vCPUs (AMD EPYC).", "r²SCAN single point, 10 runs: from 18 s (10 atoms, 216 k-points, light settings) to 2.0 min (20 atoms, 150 k-points, spin-polarised) on 4 vCPUs (Intel Xeon), summing to 10 min.", "r²SCAN single point, 3 runs (spin-polarised): from 20 s (20 atoms, 108 k-points, light settings) to 32 s (10 atoms, 810 k-points) on 16 vCPUs (Intel Xeon), summing to 75 s.", "r²SCAN relaxation, 3 runs (spin-polarised): from 69 s (20 atoms, 72 k-points, 6 steps) to 89 s (10 atoms, 294 k-points, 7 steps) on 16 vCPUs (Intel Xeon), summing to 4.1 min.", "r²SCAN single point with band energies, 3 runs (20 atoms, 150 k-points, spin-polarised): from 31 s (bands at 27 k-points) to 50 s (bands at 80 k-points) on 16 vCPUs (Intel Xeon), summing to 1.9 min.", "r²SCAN single point with band energies (20 atoms, 64 k-points, bands at 11 k-points, spin-polarised): 63 s on 4 vCPUs (Intel Xeon).", "r²SCAN+SOC single point with band energies (20 atoms, 64 k-points, bands at 11 k-points): 3.6 min on 16 vCPUs (Intel Xeon).", "Together these used 3.6 vCPU-hours."]}}